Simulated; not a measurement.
{"formula": "Ca2AgNpO6", "space_group": "C2/m", "property": "band gap", "method": {"name": "HSE06, without phonons or spin–orbit coupling", "program": "dft", "known_error": "We have no test on such magnets, and in our tests on four magnetic dioxides of actinides HSE06 missed the measured gap by 0.3 eV on average."}, "notes": ["Whether the gap is direct is judged in the zone of the magnetic cell, which is twice as large as the crystal's primitive cell and folds its bands.", "Spin–orbit coupling, which is left out, splits a partly filled f shell, and may change this gap markedly.", "The remaining notes are on the crystal's structure and ground state.", "A partly filled 5f shell has several states in r²SCAN, and a calculation can end in one that is up to 0.1 eV per atom above the lowest, with another gap and another ranking of the magnetic orders.", "The ground state's moments on neptunium are the spins alone, without the orbital moments that spin–orbit coupling brings. The real moments on neptunium, and their order, may be quite different, or they may vanish.", "r²SCAN puts the filled 5f levels of neptunium too high and the empty ones too low, so the real gap may be much wider than r²SCAN's, as it was by 1.5 to 2 eV in our tests of three dioxides.", "r²SCAN can choose the wrong magnetic order, or give one to a crystal that really has none."], "values": {"band_gap_eV": 1.88, "gap_type": "direct", "least_direct_gap_eV": 1.88, "band_gap_with_spin_orbit_eV": null}, "structure": {"cell": {"a": 10.747, "b": 5.675, "c": 5.515, "beta": 120.28}, "sites": [["Ag", "2a", 0, 0, 0], ["Ca", "4i", 0.2509, 0, 0.802], ["Np", "2d", 0, 0.5, 0.5], ["O", "4i", 0.3094, 0, 0.4581], ["O", "8j", 0.0854, 0.2502, 0.833]], "relaxed_in": "r²SCAN", "starting_structure": "a calculated one from the Alexandria database"}, "ground_state": {"method": "r²SCAN", "program": "dft", "energy_above_hull_meV_per_atom": 58, "band_gap_eV": 0.63, "band_gap_with_spin_orbit_eV": 0.6, "magnetic_order": "antiferromagnetic"}, "notes_on_the_results": {"notes": ["HSE06 with spin–orbit coupling isn't set up here for magnets. The change that the coupling makes in r²SCAN would leave a gap of 1.86 eV, but what it does to this partly filled shell there needn't hold in HSE06."]}, "run_times": {"this_property": ["HSE06 single point with band energies, 2 runs (20 atoms, 24 k-points, bands at 7 k-points, spin-polarised): 7.8 to 8.7 min each on 16 vCPUs (Intel Xeon).", "PBEsol+U single point, 2 runs (20 atoms, 8 k-points, spin-polarised): 28 to 36 s each on 4 vCPUs (Intel Xeon).", "PBEsol+U search for the lowest filling of the orbitals (20 atoms, 8 k-points, spin-polarised, light settings): 70 s on 4 vCPUs (Intel Xeon).", "Together these used 4.5 vCPU-hours."]}}